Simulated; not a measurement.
{"film": "Ir", "face": "Ir(211)", "precursor": "Ir(CH2CHCHCH2)Cp", "co_reactants": ["N2H4"], "abbreviations": {"CpH": "cyclopentadiene, C5H6", "Cp": "cyclopentadienyl, C5H5"}, "about": "A calculated cycle of thermal atomic layer deposition (ALD), in growth on one face of the film itself, so it says nothing of nucleation on another material. Its values are calculated, and use a measurement only where they say so. The precursor and the process may never have been tried, and volatility wasn't calculated. * marks an adsorbed species, (g) a gas and (s) a solid. Formulas show which atoms are joined, and no multiple bonds.", "caveat": "In rev-vdW-DF2's tests of this slab with Cl, CO and an adatom, a finer k-mesh than the energies' moved an energy of adsorption by up to 0.008 eV (0.4%), a wider cell (where the site was the same) by 0.009 eV (0.5%), and more held layers by 0.02 eV (1.2%), where the percentages are of those energies' mean size.", "series": ["Thermal ALD on Ir(211) with N2H4, in which the metal's precursor changes", "Thermal ALD on Ir(211) from Ir(CH2CHCHCH2)Cp, in which the co-reactant changes", "Thermal ALD from Ir(CH2CHCHCH2)Cp and N2H4, in which the film or its face changes"], "conditions": "Ir(CH2CHCHCH2)Cp at 10 Pa for 2 s, then N2H4 at 100 Pa for 10 s, each followed by 5 s in vacuum.", "method": {"slab": "The slab was cut from the crystal at rev-vdW-DF2's lattice (a = 3.859 Å), and is 8.5 Å thick, with its lowest 50% of atoms held. It has (111) terraces three atoms wide, between (100) steps.", "dft": "Plane-wave PAW DFT in our DFT code. Each adsorbed fragment and each step was calculated alone on a slab about 11 to 14 Å wide. Learned potentials proposed poses and paths, and rev-vdW-DF2 gave the structures and the adsorbates' harmonic vibrations. r²SCAN+rVV10, optB88-vdW and RPBE are single points on those. optB88-vdW is close kin to rev-vdW-DF2, so their agreement shows little. RPBE has no dispersion, and can leave a molecule unbound on those structures, which acts as a false barrier to its landing, so its kinetics means little for bulky precursors.", "network": "The steps were listed by rule: the loss of each ligand, the scissions of small fragments, chosen transfers of H and of ligands, and the ways to volatile products. A step outside that list may be faster. A metal complex or silane that any of our cycles doses is taken only in the pose in which it lands, even where a step makes it on the face. Some have a form that is lower by 0.2 to about 2 eV, so such a step can be far too slow. A larger ligand breaks down only by the one or two routes that a rough search with the learned potential PET-MAD found easiest, and takes H in one order. That choice matters: for one Ru precursor, adding other cycles' carbon fragments cut the growth 7 to 600 times, and the precursor's own deposition thousands of times.", "rates": "Harmonic transition-state theory, on the adsorbates' own modes less a saddle's lowest, with those under 50 cm⁻¹ raised to that, and ideal gases with their full entropy. There's no tunnelling, and equivalent paths count once. Diffusion and a molecule's landing in its adsorbed state are assumed to have no barrier. An atom joins or leaves a solid, with no barrier, as a bare adatom. On a flat face a lone one usually lies well above the solid, so the last ligand may leave more easily at a real step or island. A metal atom can also do so with one of the face's O, as at a kink, and in a further run with one halogen. Either can give etching, which may or may not be real. Where DFT's layers of a compound film's own elements, or of Al or Zn, gather into islands, atoms also pass straight between those and the solids, which can speed etching as well as growth, though a step's values are a lone adatom's. Other atoms first have to leave theirs.", "simulation": "Our own mean-field rate equations, with 15 sites a nm² and nothing fitted to measurements, ran from the clean face for up to 100 cycles. Residues can go on building up for thousands, so even a growth that isn't marked as still changing may later fall, or stop. By-products never return, one with a metal, Si or B but no C or H leaves no faster than its vapour pressure in that functional allows (where it isn't also a reactant, and the calculated solids and 100 Pa of O2 can make it up; RPBE's is often many powers of ten above the others', and can give false etching), and the face keeps its structure. In a cycle, residues stay on top and block the face, and a solid that their chemical potentials favour is only noted. The precursor was also run by itself, on the steps that all its cycles on this face share, and once more with its metal's carbides, nitrides, oxides and phosphides free to grow and one atomic layer of the film within reach. Any carbon of its own can also become graphite, with no barrier, in a third such run, and in no other. In those three its own O, and its N except on a nitride, are crowded as its other fragments are. No other solid has a surface of its own, so the model can miss the growth of an oxide that ends a real window. The cycles ended sooner only where they repeated exactly, or were very slow to integrate. Any others are marked as still changing if their deposit varied by over 5% plus 0.005 atoms a nm² in the last 30, unless they swing. A swing's mean can depend on the time steps. Bare foreign adatoms that are under 1e-20 a site name no solid, unless the face also holds islands of them, or bare carbon chains.", "crowding": "A fragment's binding weakens as in DFT's layers of it, or of one with the same two or more atoms other than H, and steeply beyond the densest, which a small cell can make too sharp for a large ligand. Any other, and NH3, is raised by the layer's spreading pressure times its van der Waals footprint, and if it's volatile by at most its binding. Any attraction in DFT's layers is left out, unless single atoms gather into islands. A gas with a calculated vapour pressure counts as volatile above 1e-4 Pa, a sharp switch that can itself start or stop the growth. Only this cycle's own layers lend their curves, so another cycle on this face may crowd the same fragment differently. A molecule that may lie on top of the layer takes almost no room, so one that evaporates slowly can pile up past a layer. A metal complex's saddle is raised as its reactants are, and any other by the mean of its two sides. There are no hydrogen bonds between unlike species, so NH3 and H2O are hindered too much. In 5678 of our rev-vdW-DF2 calculations of a fragment or a saddle in a layer of another, made after this rule was chosen, the mean rise was 0.52 eV, and 0.80 eV by this rule, whose mean error was 0.50 eV (77% of the rises' mean size). 40% of those layers were of O, CO, Cl or F, and 75% on pure metals. A full layer can jam, since a step's products need their whole size in it, which can give a false lack of growth. Growth can be very sensitive to those sizes: making one residue 7% smaller cut one cycle's a hundredfold, and giving fragments that differ only in H their own sizes, in place of one, moved some onsets by over 200 K, in several functionals alike. The model also assumes that H crowds only H, that bare metal atoms crowd only each other, that a co-reactant's own O, N, halogen, Si, B, Al or Zn species crowd only each other (but for O beside a halide or oxide precursor), and that all the rest crowd each other. In DFT's layers those groups do crowd each other. The assumption stands in for a real layer's defects and for reactions on top of it, so the groups' amounts can add up to more than a real face holds. One further run has a single group. Where a layer was calculated in two cells, and its lone fragment binds more strongly in the wider one than in the narrower, that gain is left out, as is any smaller repulsion."}, "checks_against_measurements": ["This model missed our pass mark against published processes (70% of each outcome right, and temperatures within 50 K, better than guessing their median and 75% in order). So did an earlier version, whose cases guided its changes. It ran at its own doses, on flat faces, and is fitted to no case, but wasn't built blind to any. Growth counted, self-limited or not, at any temperature that the paper tried, unless one foreign solid stayed favoured. The figures are rev-vdW-DF2's. Its new cases are too few for a pass. Of 6 processes that grew the metal, it grew it in 3, but all of those are just old cases with one more dose. In 6 that grew an oxide or a nitride, it grew no metal, but nothing else either. For 7 precursors, its temperatures of decomposition were a mean 219 K from the published ones (42% of the absolute temperature; +162 K with its sign), or 120 K (23%; +40 K) if their carbon can become graphite, against 85 K for guessing their median. Many of the published ones are only upper bounds, and one is disputed. On the old cases, which are no test of the changes, it grew the metal in 19 of the 24 that did (RPBE in 4, and rev-vdW-DF2 in 2 if every adsorbate crowds every other), and wrongly in 3 of the 11 that didn't. It was off by 78 K (16%; +58 K) in 18 lowest reported temperatures of growth, against 47 K for guessing, and by 267 K (50%; +255 K) in 8 of decomposition, or 126 K (24%; +37 K) with graphite, against 86 K. Temperatures outside 50 to 650 °C count as those ends, and without graphite 9 of the 15 precursors didn't decompose below 650 °C. Most of the processes that grew the metal burn the ligands of Ru, Rh or Ir, and none confirms the model's growth from a chloride, or of a silicide or an aluminide.", "Against the tabulated enthalpies of 26 whole reactions of 12 precursors (halides, carbonyls and RuO₄), for each molecule of precursor, the mean absolute error was 1.57 eV (47% of the mean size) in rev-vdW-DF2, 1.59 (47%) in r²SCAN+rVV10, 1.94 (57%) in optB88-vdW and 1.76 (52%) in RPBE. Every one was too far uphill in every method, so the methods' spread doesn't show this error. VASP repeated three of them in all but RPBE, and was a further 0.05 to 0.36 eV uphill (2% to 13% of the error). In rev-vdW-DF2, 93 differences between them of over 0.3 eV (5.1 on average) were 15% off, and 95% had the right sign. So rev-vdW-DF2 missed our pass mark (0.5 eV and 15%). For 3 that burn two precursors' ligands, the mean absolute error was 5.53 eV (8.9% of the mean size) in rev-vdW-DF2, 4.46 (7.1%) in r²SCAN+rVV10, 5.67 (9.1%) in optB88-vdW and 4.88 (7.8%) in RPBE. So rev-vdW-DF2 missed our pass mark (the same).", "Against 15 barriers of small molecules on Ru, Rh, Ir and NiAl, derived from measurements (three are those of functionals that match molecular beams, one of them RPBE), the mean absolute error was 0.41 eV (46% of the mean size) in rev-vdW-DF2, 0.50 (55%) in r²SCAN+rVV10, 0.35 (39%) in optB88-vdW and 0.16 (18%) in RPBE. On average rev-vdW-DF2 put the 7 from the gas 0.56 eV (77%) too low, the 5 splittings on the surface 0.29 eV (31%) too low and the 3 recombinations 0.28 eV (22%) too high. In rev-vdW-DF2, 29 differences between them of over 0.2 eV (0.87 on average) were 58% off, and 86% had the right sign. So rev-vdW-DF2 missed our pass mark (0.2 eV and 25%, with differences under 50% off and 85% right in sign). RPBE met it. Trends between faces are barely tested. No measured case had a halogen, a precursor or a large ligand, or was on Mo or a silicide.", "Against 9 binding energies of H, O and small molecules on Ru, Rh and Ir, derived from measurements, the mean absolute error was 0.33 eV (29% of the mean size) in rev-vdW-DF2, 0.49 (43%) in r²SCAN+rVV10, 0.33 (29%) in optB88-vdW and 0.29 (25%) in RPBE. In rev-vdW-DF2, all of them were too strong. RPBE's error is mostly that of NH₃ and two alkanes, which it binds too weakly or not at all. In rev-vdW-DF2, 7 differences between them of over 0.2 eV (0.61 on average) were 25% off, and 100% had the right sign. So rev-vdW-DF2 missed our pass mark (0.2 eV and 25%, with differences under 50% off and 85% right in sign). Trends between faces are barely tested. No measured case had a halogen, a precursor or a large ligand, or was on Mo or a compound."], "this_network": {"fragments": 72, "steps": {"with a saddle": 98, "with no saddle on their lowest proposed path": 1}, "layers": 14}, "how_steps_are_given": "Each functional's list is the reaction energy and the barrier (electronic, in eV), and log10 of the rate constant per second at 200, 300 and 400 °C. All are for the bare face, and count from reactants that lie apart, so crowding changes them. A rate is the constant times each reactant's coverage, and a landing's is for one site at its dose's pressure. The bonds and the prefactor are rev-vdW-DF2's, and the prefactor goes with the electronic barrier at 300 °C. The lists of fastest steps rank only scissions, chosen transfers and desorption, and not additions or most other reverse steps, which may be faster.", "cycle": {"simulation": "rev-vdW-DF2's at 375 °C", "outcome": "self-limited growth", "its last cycle's balance for each Ir atom, to two figures, without traces but with side reactions, which an endless supply of gas can make huge": "Ir(CH2CHCHCH2)Cp(g) + 760000 N2H4(g) → Ir(s) + 0.68 CpH(g) + 0.66 CH2CHCHCH2(g) + 0.32 CH2CHCCH(g) + 28 NHNH(g) + 1.6 HCN(g) + 1.5e+06 H2(g) + 760000 N2(g) + 0.054 CH4(g) + 330 NH3(g)", "doubt": "For its gases to leave at 375 °C, the model's crowding has to weaken their binding: CH2CHCCH's by at least 1.5 eV. On a real face they may stay, or react in another way.", "route": "One closed route along that cycle's net flows, for one unit of Ir. Others run beside it, so its net reaction needn't be the balance.", "net": {"reaction": "Ir(CH2CHCHCH2)Cp(g) + 1/4 N2H4(g) → Ir(s) + CpH(g) + CH2CHCHCH2(g) + 1/4 N2(g)", "electronic energy, and free energy at 200, 300 and 400 °C with each gas at 1 bar, in eV": {"rev-vdW-DF2": [-0.69, -1.66, -1.84, -2.02], "r²SCAN+rVV10": [-0.56, -1.52, -1.71, -1.89], "optB88-vdW": [-0.81, -1.78, -1.96, -2.14], "RPBE": [-0.75, -1.72, -1.9, -2.08]}, "agreement": "The functionals agree on the sign at 300 °C, where they differ by up to 0.25 eV, or 13% of its mean size.", "by_other_methods": {"about": "Enthalpy at 298 K, partly from measurement. The gases and the solid's free atoms are in each method, in Gaussians, with rev-vdW-DF2's vibrations. The atoms condense by their elements' measured enthalpies of sublimation (CRC Handbook, 2000), and a compound forms from its elements in rev-vdW-DF2. It has no spin–orbit coupling, whose lowering of a heavy atom would put deposition further downhill. No rate or simulation uses it. Against the tabulated enthalpies of 12 reductions of gaseous halides and oxides by H₂, the mean absolute error was 0.46 eV (20% of the mean size) in ωB97M-V, 0.55 (23%) in ωB97M(2) and 0.35 (15%) in CCSD(T). So ωB97M-V missed our pass mark (0.5 eV and 15%). On the 26 reactions by which the slabs' methods were checked, the mean absolute error was 0.72 eV (21% of the mean size) in ωB97M-V, 0.85 (25%) in ωB97M(2) and 0.32 (9.4%) in CCSD(T). On the 3 that burn ligands, the mean absolute error was 1.68 eV (2.7% of the mean size) in ωB97M-V, 1.68 (2.7%) in ωB97M(2) and 0.32 (2.1%) in CCSD(T) (on the 1 that gave a value). No scored case had Rh or Ir.", "enthalpy_at_25_°C_eV": {"CCSD(T)": -0.3, "ωB97M-V": -0.44, "ωB97M(2)": 0.34}}}, "doses": [{"dose": "Ir(CH2CHCHCH2)Cp", "sum": "Ir(CH2CHCHCH2)Cp(g) → Ir(s) + 3/4 CpH(g) + CH2CHCHCH2(g) + 1/4 CCHCHCC*", "steps": [{"step": "Ir(CH2CHCHCH2)Cp(g) → Ir(CH2CHCHCH2)(Cp)*", "rev-vdW-DF2": [-4.46, 0.0, 3.7, 3.6, 3.6], "r²SCAN+rVV10": [-5.11, 0.0, 3.7, 3.6, 3.6], "optB88-vdW": [-4.29, 0.0, 3.7, 3.6, 3.6], "RPBE": [-1.84, 0.0, 3.7, 3.6, 3.6]}, {"step": "Ir(CH2CHCHCH2)(Cp)* → Ir(Cp)* + CH2CHCHCH2*", "rev-vdW-DF2": [-1.85, 0.16, 11.8, 12.1, 12.3], "r²SCAN+rVV10": [-1.88, 0.16, 11.9, 12.1, 12.3], "optB88-vdW": [-1.89, 0.17, 11.8, 12.0, 12.2], "RPBE": [-2.25, 0.14, 12.1, 12.3, 12.4], "bonds_at_the_saddle": "Ir–C 2.67 Å", "log10_prefactor": 13.5}, {"step": "Ir(Cp)* → Ir* + (Cp)*", "note": "Its lowest proposed path only rose, with no saddle, so the barrier is a lower bound for that path.", "rev-vdW-DF2": [-0.03, 0.61, 6.9, 8.0, 8.7], "r²SCAN+rVV10": [-0.06, 0.65, 6.4, 7.6, 8.4], "optB88-vdW": [-0.01, 0.54, 7.6, 8.5, 9.2], "RPBE": [0.07, 0.66, 6.3, 7.5, 8.3], "log10_prefactor": 13.3}, {"step": "(Cp)* → cyclo[CCHCHCHCH]* + H*", "times": "1/4", "rev-vdW-DF2": [0.11, 1.16, 2.7, 4.6, 6.0], "r²SCAN+rVV10": [-0.1, 1.06, 3.8, 5.5, 6.7], "optB88-vdW": [0.25, 1.3, 1.2, 3.4, 4.9], "RPBE": [0.51, 1.56, -1.6, 1.1, 3.0], "bonds_at_the_saddle": "C–H 1.48 Å", "log10_prefactor": 14.8}, {"step": "cyclo[CCHCHCHCH]* → CHCHCHCHC*", "times": "1/4", "rev-vdW-DF2": [-0.24, 1.07, 1.9, 3.9, 5.2], "r²SCAN+rVV10": [-0.19, 1.06, 2.0, 4.0, 5.3], "optB88-vdW": [-0.29, 1.13, 1.3, 3.3, 4.8], "RPBE": [-0.46, 1.06, 2.0, 4.0, 5.3], "bonds_at_the_saddle": "C–C 2.01 Å", "log10_prefactor": 13.3}, {"step": "CHCHCHCHC* → CCHCHCHC* + H*", "times": "1/4", "rev-vdW-DF2": [-0.28, 0.38, 10.7, 11.3, 11.7], "r²SCAN+rVV10": [-0.33, 0.32, 11.4, 11.9, 12.2], "optB88-vdW": [-0.19, 0.41, 10.4, 11.0, 11.4], "RPBE": [-0.08, 0.38, 10.7, 11.3, 11.7], "bonds_at_the_saddle": "C–H 1.38 Å", "log10_prefactor": 14.6}, {"step": "CCHCHCHC* → CCHCHCC* + H*", "times": "1/4", "rev-vdW-DF2": [-0.01, 0.83, 5.9, 7.2, 8.1], "r²SCAN+rVV10": [-0.2, 0.75, 6.8, 7.9, 8.8], "optB88-vdW": [0.1, 0.96, 4.5, 6.0, 7.1], "RPBE": [-0.12, 0.91, 5.0, 6.5, 7.5], "bonds_at_the_saddle": "C–H 1.61 Å", "log10_prefactor": 14.5}, {"step": "(Cp)* + H* → CpH*", "times": "3/4", "rev-vdW-DF2": [0.3, 1.01, 2.0, 3.9, 5.3], "r²SCAN+rVV10": [0.38, 1.07, 1.4, 3.4, 4.8], "optB88-vdW": [0.21, 1.03, 1.8, 3.7, 5.1], "RPBE": [0.13, 1.02, 1.8, 3.8, 5.1], "bonds_at_the_saddle": "C–H 1.46 Å", "log10_prefactor": 12.8}, {"step": "CpH* → CpH(g)", "times": "3/4", "rev-vdW-DF2": [3.32, 3.32, -16.3, -10.3, -6.2], "r²SCAN+rVV10": [3.75, 3.75, -21.0, -14.2, -9.4], "optB88-vdW": [3.2, 3.2, -15.1, -9.3, -5.3], "RPBE": [2.1, 2.1, -3.4, 0.4, 3.0], "log10_prefactor": 18.9}, {"step": "CH2CHCHCH2* → CH2CHCHCH2(g)", "rev-vdW-DF2": [3.38, 3.38, -17.4, -11.2, -6.9], "r²SCAN+rVV10": [3.8, 3.8, -21.8, -14.9, -10.0], "optB88-vdW": [3.26, 3.26, -16.0, -10.1, -5.9], "RPBE": [2.25, 2.25, -5.4, -1.3, 1.6], "log10_prefactor": 18.5}, {"step": "Ir* → Ir(s)", "reaction_energy_eV": {"rev-vdW-DF2": -0.52, "r²SCAN+rVV10": -0.51, "optB88-vdW": -0.49, "RPBE": -0.47}}]}, {"dose": "N2H4", "sum": "1/4 CCHCHCC* + 1/4 N2H4(g) → 1/4 CpH(g) + 1/4 N2(g)", "steps": [{"step": "N2H4(g) → N2H4*", "times": "1/4", "rev-vdW-DF2": [-2.08, 0.0, 5.2, 5.1, 5.1], "r²SCAN+rVV10": [-2.34, 0.0, 5.2, 5.1, 5.1], "optB88-vdW": [-2.02, 0.0, 5.2, 5.1, 5.1], "RPBE": [-1.23, 0.0, 5.2, 5.1, 5.1]}, {"step": "N2H4* → NH2NH* + H*", "times": "1/4", "rev-vdW-DF2": [-0.53, 0.66, 7.7, 8.6, 9.3], "r²SCAN+rVV10": [-0.63, 0.7, 7.3, 8.3, 9.0], "optB88-vdW": [-0.48, 0.7, 7.3, 8.3, 9.0], "RPBE": [-0.38, 0.75, 6.7, 7.8, 8.6], "bonds_at_the_saddle": "N–H 1.50 Å", "log10_prefactor": 14.4}, {"step": "NH2NH* → NHNH* + H*", "times": "1/4", "rev-vdW-DF2": [-0.61, 0.73, 7.9, 8.9, 9.6], "r²SCAN+rVV10": [-0.63, 0.8, 7.1, 8.3, 9.1], "optB88-vdW": [-0.6, 0.77, 7.4, 8.5, 9.3], "RPBE": [-0.76, 0.7, 8.1, 9.1, 9.8], "bonds_at_the_saddle": "N–H 1.41 Å", "log10_prefactor": 15.3}, {"step": "NHNH* → NHN* + H*", "times": "1/4", "rev-vdW-DF2": [-0.1, 1.18, 2.5, 4.4, 5.7], "r²SCAN+rVV10": [-0.17, 1.19, 2.4, 4.3, 5.6], "optB88-vdW": [-0.09, 1.23, 2.0, 4.0, 5.4], "RPBE": [-0.13, 1.3, 1.2, 3.3, 4.8], "bonds_at_the_saddle": "N–H 1.37 Å", "log10_prefactor": 14.8}, {"step": "NHN* → N2* + H*", "times": "1/4", "rev-vdW-DF2": [-0.95, 0.82, 6.2, 7.4, 8.3], "r²SCAN+rVV10": [-1.09, 0.76, 6.8, 8.0, 8.8], "optB88-vdW": [-0.96, 0.89, 5.5, 6.9, 7.8], "RPBE": [-1.11, 0.96, 4.7, 6.2, 7.3], "bonds_at_the_saddle": "N–H 1.22 Å", "log10_prefactor": 14.7}, {"step": "CCHCHCC* + H* → CCHCHCHC*", "times": "1/4", "rev-vdW-DF2": [0.01, 0.84, 4.6, 6.1, 7.2], "r²SCAN+rVV10": [0.2, 0.95, 3.4, 5.2, 6.4], "optB88-vdW": [-0.1, 0.87, 4.3, 5.9, 7.0], "RPBE": [0.12, 1.03, 2.5, 4.5, 5.8], "bonds_at_the_saddle": "C–H 1.61 Å", "log10_prefactor": 13.5}, {"step": "CCHCHCHC* + H* → CHCHCHCHC*", "times": "1/4", "rev-vdW-DF2": [0.28, 0.66, 6.3, 7.6, 8.5], "r²SCAN+rVV10": [0.33, 0.65, 6.4, 7.6, 8.5], "optB88-vdW": [0.19, 0.6, 6.9, 8.1, 8.9], "RPBE": [0.08, 0.46, 8.4, 9.3, 9.9], "bonds_at_the_saddle": "C–H 1.38 Å", "log10_prefactor": 13.3}, {"step": "CHCHCHCHC* → cyclo[CCHCHCHCH]*", "times": "1/4", "rev-vdW-DF2": [0.24, 1.31, -0.6, 1.8, 3.5], "r²SCAN+rVV10": [0.19, 1.24, 0.1, 2.4, 4.0], "optB88-vdW": [0.29, 1.42, -1.8, 0.9, 2.7], "RPBE": [0.46, 1.52, -2.8, 0.0, 2.0], "bonds_at_the_saddle": "C–C 2.01 Å", "log10_prefactor": 13.3}, {"step": "cyclo[CCHCHCHCH]* + H* → (Cp)*", "times": "1/4", "rev-vdW-DF2": [-0.11, 1.05, 2.1, 4.1, 5.5], "r²SCAN+rVV10": [0.1, 1.15, 1.0, 3.1, 4.7], "optB88-vdW": [-0.25, 1.05, 2.1, 4.1, 5.5], "RPBE": [-0.51, 1.05, 2.1, 4.1, 5.5], "bonds_at_the_saddle": "C–H 1.48 Å", "log10_prefactor": 13.3}, {"step": "(Cp)* + H* → CpH*", "times": "1/4", "values": "as above"}, {"step": "CpH* → CpH(g)", "times": "1/4", "values": "as above"}, {"step": "N2* → N2(g)", "times": "1/4", "rev-vdW-DF2": [0.99, 0.99, 5.4, 7.0, 8.2], "r²SCAN+rVV10": [1.13, 1.13, 3.8, 5.8, 7.1], "optB88-vdW": [0.95, 0.95, 5.7, 7.3, 8.5], "RPBE": [0.62, 0.62, 9.3, 10.2, 10.9], "log10_prefactor": 15.7}]}]}, "competing_reactions": {"fastest_steps_of_each_reactant_and_ligand": {"Ir(CH2CHCHCH2)(Cp)*": [{"step": "Ir(CH2CHCHCH2)(Cp)* → Ir(CH2CHCHCH2)* + (Cp)*", "note": "Its top is the highest of several saddles.", "rev-vdW-DF2": [-1.84, 0.04, 12.3, 12.4, 12.5], "r²SCAN+rVV10": [-1.92, 0.05, 12.3, 12.4, 12.4], "optB88-vdW": [-1.84, 0.02, 12.6, 12.6, 12.6], "RPBE": [-2.14, 0.05, 12.2, 12.3, 12.4], "bonds_at_the_saddle": "Ir–C 2.22 Å", "log10_prefactor": 12.8}, {"step": "Ir(CH2CHCHCH2)(Cp)* → Ir(Cp)* + CH2CHCHCH2*", "values": "as above"}, {"step": "Ir(CH2CHCHCH2)(Cp)* → Ir(CH2CHCCH2)(Cp)* + H*", "note": "Its top is the highest of several saddles.", "rev-vdW-DF2": [-1.29, 0.28, 11.7, 12.0, 12.3], "r²SCAN+rVV10": [-1.39, 0.33, 11.2, 11.7, 12.0], "optB88-vdW": [-1.24, 0.25, 12.1, 12.4, 12.6], "RPBE": [-1.4, 0.28, 11.7, 12.1, 12.4], "bonds_at_the_saddle": "C–H 1.46 Å", "log10_prefactor": 14.6}, {"step": "Ir(CH2CHCHCH2)(Cp)* → Ir(CH2CHCHCH2)Cp(g)", "rev-vdW-DF2": [4.46, 4.46, -28.8, -20.4, -14.6], "r²SCAN+rVV10": [5.11, 5.11, -35.6, -26.1, -19.5], "optB88-vdW": [4.29, 4.29, -27.0, -18.9, -13.4], "RPBE": [1.84, 1.84, -0.8, 2.6, 5.0], "log10_prefactor": 18.8}], "N2H4*": [{"step": "N2H4* → 2 NH2*", "rev-vdW-DF2": [-2.42, 0.19, 12.2, 12.4, 12.6], "r²SCAN+rVV10": [-2.56, 0.28, 11.3, 11.7, 12.0], "optB88-vdW": [-2.44, 0.16, 12.6, 12.8, 12.9], "RPBE": [-2.45, 0.14, 12.8, 12.9, 13.1], "bonds_at_the_saddle": "N–N 1.78 Å", "log10_prefactor": 14.1}, {"step": "N2H4* → NH2NH* + H*", "values": "as above"}, {"step": "N2H4* → N2H4(g)", "rev-vdW-DF2": [2.08, 2.08, -4.2, -0.5, 2.0], "r²SCAN+rVV10": [2.34, 2.34, -6.9, -2.8, 0.1], "optB88-vdW": [2.02, 2.02, -3.5, 0.1, 2.5], "RPBE": [1.23, 1.23, 4.9, 7.0, 8.4], "log10_prefactor": 17.8}], "CH2CHCHCH2*": [{"step": "CH2CHCHCH2* → CH2CHCCH2* + H*", "rev-vdW-DF2": [0.2, 0.84, 4.8, 6.2, 7.2], "r²SCAN+rVV10": [0.1, 0.78, 5.4, 6.7, 7.6], "optB88-vdW": [0.28, 0.93, 3.8, 5.4, 6.5], "RPBE": [0.36, 1.0, 3.1, 4.8, 6.0], "bonds_at_the_saddle": "C–H 1.46 Å", "log10_prefactor": 13.5}, {"step": "CH2CHCHCH2* → CH2CHCHCH2(g)", "values": "as above"}], "(Cp)*": [{"step": "(Cp)* → cyclo[CCHCHCHCH]* + H*", "values": "as above"}]}, "the_precursor_alone": {"about": "One dose and purge of the precursor on the clean face at 400 °C, in rev-vdW-DF2's simulation.", "gases_given_off_less_taken_up_per_nm2": {"H2(g)": 6.6, "Ir(CH2CHCHCH2)Cp(g)": -6.5, "CH2CHCHCH2(g)": 3.9, "CpH(g)": 3.1, "CH2CHCCH(g)": 2.4, "C2H2(g)": 0.042}, "left_on_each_nm2": {"CCHCHCC*": 3.1, "CCHC*": 0.9}, "doubt": "For its gases to leave at 400 °C, the model's crowding has to weaken their binding: CH2CHCCH's by at least 1.4 eV. On a real face they may stay, or react in another way.", "one_of_its_routes": "Ir(CH2CHCHCH2)Cp(g) → Ir(s) + 3/4 CpH(g) + CH2CHCHCH2(g) + 1/4 CCHCHCC*", "steps": [{"step": "Ir(CH2CHCHCH2)Cp(g) → Ir(CH2CHCHCH2)(Cp)*", "values": "as above"}, {"step": "Ir(CH2CHCHCH2)(Cp)* → Ir(Cp)* + CH2CHCHCH2*", "values": "as above"}, {"step": "Ir(Cp)* → Ir* + (Cp)*", "values": "as above"}, {"step": "(Cp)* → cyclo[CCHCHCHCH]* + H*", "times": "1/4", "values": "as above"}, {"step": "cyclo[CCHCHCHCH]* → CHCHCHCHC*", "times": "1/4", "values": "as above"}, {"step": "CHCHCHCHC* → CCHCHCHC* + H*", "times": "1/4", "values": "as above"}, {"step": "CCHCHCHC* → CCHCHCC* + H*", "times": "1/4", "values": "as above"}, {"step": "(Cp)* + H* → CpH*", "times": "3/4", "values": "as above"}, {"step": "CpH* → CpH(g)", "times": "3/4", "values": "as above"}, {"step": "CH2CHCHCH2* → CH2CHCHCH2(g)", "values": "as above"}, {"step": "Ir* → Ir(s)", "values": "as above"}]}, "by_thermodynamics": {"about": "Each reactant's most favourable overall reaction by itself or with the film, whatever its rate, among the calculated solids and this network's gases, by rev-vdW-DF2's free energy at 300 °C.", "Ir(CH2CHCHCH2)Cp": {"reaction": "Ir(CH2CHCHCH2)Cp(g) → Ir(s) + 25/4 C(s) + 11/4 CH4(g)", "electronic energy, and free energy at 200, 300 and 400 °C with each gas at 1 bar, in eV": {"rev-vdW-DF2": [-5.25, -6.23, -6.42, -6.59], "r²SCAN+rVV10": [-5.4, -6.39, -6.57, -6.75], "optB88-vdW": [-5.38, -6.36, -6.55, -6.72], "RPBE": [-4.21, -5.2, -5.38, -5.56]}, "agreement": "The functionals agree on the sign at 300 °C, where they differ by up to 1.19 eV, or 19% of its mean size."}, "N2H4": {"reaction": "N2H4(g) → 2 H2(g) + N2(g)", "electronic energy, and free energy at 200, 300 and 400 °C with each gas at 1 bar, in eV": {"rev-vdW-DF2": [-0.21, -1.88, -2.13, -2.38], "r²SCAN+rVV10": [-0.06, -1.73, -1.98, -2.23], "optB88-vdW": [-0.34, -2.0, -2.25, -2.51], "RPBE": [-0.4, -2.07, -2.32, -2.57]}, "agreement": "The functionals agree on the sign at 300 °C, where they differ by up to 0.34 eV, or 16% of its mean size."}}, "decomposition_in_the_gas": {"method": "Single points in Gaussian bases in our DFT code, on PBE0-D3(BJ) structures, for the single steps that a search with the learned potential OrbMol-v2 found likeliest. Saddles have transition-state theory's rates, and bonds that break without one a ceiling, from rejoining at every collision. The rates are for 10 Pa of the vapour in 100 Pa of N2, and are forward ones alone, so less is lost where the products rejoin. Surfaces, chains and routes of several steps aren't counted, and can be far faster. Against 5 measured rates of silanes' and aluminium alkyls' eliminations at high pressure, the rates were off by a mean factor of 18.1 in ωB97M-V, 19.8 in PBE0-D3(BJ) and 86.0 in r²SCAN-D4. As free-energy barriers, in ωB97M-V, 8 differences between them of over 0.2 eV (0.68 on average) were 29% off, and 100% had the right sign. So ωB97M-V missed our pass mark (tenfold, with differences under 50% off and 85% right in sign). No transition metal's rate was checked, nor the slowing at low pressure. These rates aren't in the simulation.", "Ir(CH2CHCHCH2)Cp": {"fastest_at_400_°C": "Ir(CH2CHCHCH2)Cp → IrCp + CH2CHCHCH2", "log10 of a ceiling on the calculated channels' forward rate per second at 200, 300 and 400 °C": {"ωB97M-V": [-28.4, -20.1, -14.1], "PBE0-D3(BJ)": [-26.9, -19.2, -13.7], "r²SCAN-D4": [-26.0, -18.4, -13.0], "ωB97M(2)": [-28.5, -20.4, -14.8], "CCSD(T)": [-28.2, -20.2, -14.5]}}, "N2H4": {"fastest_at_400_°C": "N2H4 → 2 NH2", "doubts": ["The total lacks N2H4 → NHNH + H2, which has no rate but may be faster."], "log10 of a ceiling on the calculated channels' forward rate per second at 200, 300 and 400 °C": {"ωB97M-V": [-16.7, -11.6, -8.0], "PBE0-D3(BJ)": [-16.1, -11.1, -7.6], "r²SCAN-D4": [-13.5, -9.0, -5.9], "ωB97M(2)": [-16.8, -11.7, -8.1], "CCSD(T)": [-15.6, -10.7, -7.3]}}}}, "simulated_growth": {"about": "Simulated every 25 °C. Growth is the metal's atoms a nm² in the last cycle, and counts from 0.15. It's unlimited, as in chemical vapour deposition, if it's over 30 or if a dose of the precursor by itself still deposits over a quarter as much after 200 to 1,900 s of it, on the shared steps, which lack any traps or routes that this cycle's add. That deposit may then still be changing, by tenfold or more. What one reactant deposits otherwise is named at about that share, and etching is a net loss of the metal. Such rates assume an endless supply of gas. Self-limited growth needn't be saturated, since the cycle may clear the residues that stop a reactant by itself. A window is where growth is self-limited, the metal's share of the deposit is within 9 at.% of the film's, the precursor doesn't go on depositing with its residues, and no foreign solid is named. One is named only if it's favoured at the end of every dose (in unlimited growth, of the precursor's), among the elements and the incomplete set of compounds, nearly all binary, that were calculated. The face also has to hold over one atom a nm² of each of its foreign elements, even if only in whole ligands, so a solid may be favoured within a window too. Of several, the one that gains most for each of its atoms is named, though another may be more stable. Where the cycles swing, and no solid passes that test in all of them, one that passes it in over half of them is named. All four functionals put every checked deposition from a halide, a carbonyl or RuO4 too far uphill, by about half of its enthalpy's mean size, so a lack of growth, or etching, may be false even where they agree.", "doubt": "In the model all sites are alike, and each fragment and top has the best place that was found, so on this face every site can act as the step's edge, and the terraces have no paths of their own. As the precursor lands, a ligand already lets go of much of its hold on the metal, so its binding includes that, and its first barriers aren't those of the whole molecule. Whether a search finds such a form is partly chance, and can make similar precursors' binding differ by over 2 eV. The precursor's carbon has no sink in the model's main runs, so any that stays shuts the face, and limits the growth by assumption. A lack of deposition by the precursor alone, or a window's upper end, is therefore no sign that it's stable. In the other limit, if its carbon can also become graphite with no barrier, which may be too easy, the precursor alone first goes on depositing at 375 °C in rev-vdW-DF2. Only bare C atoms and chains become graphite, so any other fragments can jam the face, and delay that by over 100 K. Whether rev-vdW-DF2 has a window rests on which adsorbates are assumed to crowd each other.", "rev-vdW-DF2": {"outcomes": {"50 to 100 °C": "no growth of Ir, with solid C favoured", "125 °C": "self-limited growth, with solid C favoured", "150 °C": "no growth of Ir, with solid C favoured", "175 to 275 °C": "self-limited growth, with solid C favoured", "300 °C": "no growth of Ir, with solid C favoured", "325 °C": "self-limited growth, with solid C favoured", "350 to 650 °C": "self-limited growth"}, "°C": [100, 150, 200, 250, 300, 350, 400], "Ir in a cycle": [0.04, 0.075, 0.35, 0.26, 0.025, 8.7, 6.5], "Ir from the precursor alone, with no sink for its carbon": [0, 0.012, 0.007, 0, 0, 0, 0], "Ir from the precursor alone, if its residues can form solids, and its carbon graphite, with no barrier": [0, 0.012, 0.0073, 0, 0.016, 0.016, 7.2], "still_changing_in_the_last_cycle": "200 and 250 to 300 °C", "C left in broken ligands by its first dose": [8.6, 8.6, 8.9, 16, 18, 18, 18], "at_100_°C_where_the_cycles_give_no_growth": {"left_on_each_nm2": {"NHNH*": 6.2, "H*": 5.6, "Ir(cyclo[CCHCHCHCH])(CH2CHCHCH2)*": 1.7, "NH*": 0.44}, "most_limiting_step": "Ir(CH2CHCHCH2)(Cp)* → Ir(Cp)* + CH2CHCHCH2*, in the dose and purge of Ir(CH2CHCHCH2)Cp. Its barrier on the bare face is 0.16 eV. Made ten times faster both ways, it raises the growth a few cycles later from 0.04 to 0.33, the most of 22 tried that pile up no residue. Over the last 20 of 200 more cycles the mean growth is 0.33 with that haste, and 0.04 without."}}, "r²SCAN+rVV10": {"outcomes": {"50 to 125 °C": "no growth of Ir, with solid C favoured", "150 °C": "self-limited growth, with solid C favoured", "175 °C": "no growth of Ir, with solid C favoured", "200 to 275 °C": "self-limited growth, with solid C favoured", "300 to 325 °C": "no growth of Ir, with solid C favoured", "350 °C": "self-limited growth, with solid C favoured", "375 to 650 °C": "self-limited growth"}, "°C": [100, 150, 200, 250, 300, 350, 400], "Ir in a cycle": [0.012, 0.25, 0.15, 0.43, 0, 0.32, 4.2], "Ir from the precursor alone, with no sink for its carbon": [0, 0, 0.014, 0, 0, 0, 0], "Ir from the precursor alone, if its residues can form solids, and its carbon graphite, with no barrier": [0, 0, 0.015, 0, 0, 0.023, 5.1], "still_changing_in_the_last_cycle": "200 and 250 to 300 °C", "earlier_cycles_that_did_grow_where_the_last_doesn't,_if_ten_or_more": {"300 °C": 33}, "C left in broken ligands by its first dose": [9.6, 9.7, 11, 14, 18, 18, 18], "at_125_°C_where_the_cycles_give_no_growth": {"left_on_each_nm2": {"NHNH*": 6.1, "H*": 5.7, "Ir(cyclo[CCHCHCHCH])(CH2CHCHCH2)*": 1.5, "NH*": 0.47}, "most_limiting_step": "Ir(CH2CHCHCH2)(Cp)* → Ir(Cp)* + CH2CHCHCH2*, in the dose and purge of Ir(CH2CHCHCH2)Cp. Its barrier on the bare face is 0.16 eV. Made ten times faster both ways, it raises the growth a few cycles later from 0.067 to 0.52, the most of 22 tried that pile up no residue. Over the last 20 of 200 more cycles the mean growth is 0.52 with that haste, and 0.067 without."}}, "optB88-vdW": {"outcomes": {"50 to 75 °C": "no growth of Ir, with solid C favoured", "100 to 200 °C": "self-limited growth, with solid C favoured", "225 to 300 °C": "no growth of Ir, with solid C favoured", "325 to 600 °C": "self-limited growth", "625 to 650 °C": "unlimited growth, with solid C favoured"}, "°C": [100, 150, 200, 250, 300, 350, 400], "Ir in a cycle": [0.24, 1.0, 0.66, 0.11, 0, 20, 13], "Ir from the precursor alone, with no sink for its carbon": [0, 0.029, 0.0081, 0, 0, 0, 0], "Ir from the precursor alone, if its residues can form solids, and its carbon graphite, with no barrier": [0, 0.029, 0.0088, 0.025, 0, 22, 16], "still_changing_in_the_last_cycle": "200 and 250 to 275 °C", "earlier_cycles_that_did_grow_where_the_last_doesn't,_if_ten_or_more": {"225 °C": 30, "250 °C": 70, "275 °C": 30}, "C left in broken ligands by its first dose": [8.3, 8.3, 8.7, 16, 18, 18, 18], "at_75_°C_where_the_cycles_give_no_growth": {"left_on_each_nm2": {"NHNH*": 7.5, "H*": 5.5, "Ir(cyclo[CCHCHCHCH])(CH2CHCHCH2)*": 1.7, "NH*": 0.73}, "most_limiting_step": "Ir(CH2CHCHCH2)(Cp)* → Ir(Cp)* + CH2CHCHCH2*, in the dose and purge of Ir(CH2CHCHCH2)Cp. Its barrier on the bare face is 0.17 eV. Made ten times faster both ways, it raises the growth a few cycles later from 0.03 to 0.14, the most of 13 tried that pile up no residue. Over the last 20 of 200 more cycles the mean growth is 0.14 with that haste, and 0.031 without."}}, "RPBE": {"outcomes": {"50 to 225 °C": "no growth of Ir, with solid C favoured", "250 to 650 °C": "self-limited growth"}, "°C": [100, 150, 200, 250, 300, 350, 400], "Ir in a cycle": [0, 0, 0, 11, 6.6, 5.3, 3.7], "Ir from the precursor alone, with no sink for its carbon": [0, 0.027, 0, 0, 0, 0, 0], "Ir from the precursor alone, if its residues can form solids, and its carbon graphite, with no barrier": [0, 0.027, 0, 0, 7.6, 8.9, 18], "still_changing_in_the_last_cycle": "50 to 75 °C", "earlier_cycles_that_did_grow_where_the_last_doesn't,_if_ten_or_more": {"75 °C": 90, "100 °C": 57, "125 °C": 32, "150 °C": 23, "175 °C": 27, "200 °C": 32, "225 °C": 34}, "C left in broken ligands by its first dose": [2.6, 3.1, 7.5, 13, 14, 16, 16], "at_225_°C_where_the_cycles_give_no_growth": {"left_on_each_nm2": {"CHCHC*": 4.6, "N*": 1.1, "CCHC*": 0.9, "H*": 0.091}, "most_limiting_step": "Ir(CH2CHCHCH2)(Cp)* → Ir(Cp)* + CH2CHCHCH2*, in the dose and purge of Ir(CH2CHCHCH2)Cp. Its barrier on the bare face is 0.14 eV. Made ten times faster both ways, it raises the growth a few cycles later from 0.0015 to 0.0033, the most of 40 tried that pile up no residue. Over the last 20 of 200 more cycles the mean growth is 0.0013 with that haste, and 0.00052 without."}}, "rev-vdW-DF2, if every adsorbate crowds every other": {"50 to 150 °C": "no growth of Ir", "175 °C": "no growth of Ir, with solid C favoured", "200 to 225 °C": "self-limited growth, with solid C favoured", "250 to 425 °C": "no growth of Ir, with solid C favoured", "450 to 475 °C": "self-limited growth, with solid C favoured", "500 to 650 °C": "self-limited growth"}}, "one_simulated_cycle": {"about": "Cycle 3 of rev-vdW-DF2's simulation at 375 °C, on each nm². Only the largest amounts are given.", "doses": [{"dose": "Ir(CH2CHCHCH2)Cp", "gases_given_off_less_taken_up": {"Ir(CH2CHCHCH2)Cp(g)": -8.1, "H2(g)": 5.5, "CH2CHCHCH2(g)": 5.4, "CpH(g)": 4.7, "CH2CHCCH(g)": 2.6, "N2(g)": 0.092, "HCN(g)": 0.043}, "left_after_its_purge": {"CCHCHCC*": 3.2, "N*": 0.95, "CCHC*": 0.72}}, {"dose": "N2H4", "gases_given_off_less_taken_up": {"H2(g)": 12000000, "N2H4(g)": -6200000, "N2(g)": 6200000, "NH3(g)": 2700, "NHNH(g)": 230, "HCN(g)": 13, "CpH(g)": 0.76}, "left_after_its_purge": {"N*": 1.1, "C*": 0.55, "C2*": 0.12}}]}, "simulated_window_up_to_400_°C": {"rev-vdW-DF2": "350 to 400 °C", "r²SCAN+rVV10": "375 to 400 °C", "optB88-vdW": "325 to 400 °C", "RPBE": "250 to 400 °C", "agreement": "All have one, and share 375 to 400 °C.", "rev-vdW-DF2, if every adsorbate crowds every other": "none", "what the precursor's own deposition leaves of each window if its carbon can also become graphite with no barrier": {"rev-vdW-DF2": "350 °C", "r²SCAN+rVV10": "375 °C", "optB88-vdW": "325 °C", "RPBE": "250 °C"}, "caveat": "Within rev-vdW-DF2's window, a long dose of the precursor by itself favours solid C. It might go on decomposing on that solid, which the model can't show, so a real window may end far lower.", "solids_within_a_cycle": "At 375 °C rev-vdW-DF2 favours solid C after Ir(CH2CHCHCH2)Cp, by 1.25 eV an atom. The model keeps such atoms on top, for another dose to remove, so a real film may be less pure, or that solid.", "self-limited growth, without the window's other conditions": {"rev-vdW-DF2": "125, 175 to 275 and 325 to 400 °C", "r²SCAN+rVV10": "150, 200 to 275 and 350 to 400 °C", "optB88-vdW": "100 to 200 and 325 to 400 °C", "RPBE": "250 to 400 °C"}}}